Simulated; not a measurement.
{"formula": "Ag8ZnGa6", "space_group": "R-3", "property": "orbital make-up of the electronic states", "method": {"name": "r²SCAN, with Löwdin's projections of the states", "program": "our DFT code", "known_error": "In our tests on 61 crystals, our DFT code and VASP agreed within 0.05 eV on a centre and 1 point on a share nine times in ten, but another choice of orbitals often changes a share by 10 to 60% of itself, and typically moves a centre by 0.1 eV, or by 0.3 for an early metal's d and 0.7 for a metal's p."}, "notes": ["Our DFT code projects the states on free atoms' orbitals, made orthogonal by Löwdin's method, and our own script averages over energy, so counts and shares are approximate.", "A shell's centre is the mean energy of the middle 80% of its filled states, over all its element's atoms, and its marks are the means around their 10% and 90% points. Its count includes its share of the bonds, so a formally empty shell has one too.", "In our tests against measurement (in arXiv:1505.05245 and arXiv:2007.11150), r²SCAN put the d states of Zn and Cd 1.6 to 3.2 eV too high.", "Energies are from the Fermi level, and states are counted down to −12 eV, or −17 for Zn 3d, Ga 4s and Ga 4p. A shell may have gaps between its marks, so its centre is a mean and needn't be a level. Weight in a distant band can pull a mark far out, and the centre too.", "Densities of states are of both spins, and are converged to about 5%, except beside narrow peaks and in dips. Those at the Fermi level are averaged over about 0.1 eV, so beside a steep edge they take in its tail.", "The rest of the states lies in shells that aren't named, such as most elements' outer s, or in no orbital, as between the atoms. Most metals' empty p shells aren't projected on, so their neighbours' counts and shares take in part of that weight."], "structure": {"cell": {"a": 7.213, "c": 17.819}, "sites": [["Ag", "6c", 0, 0, 0.2587], ["Ag", "18f", 0.0248, 0.241, 0.1247], ["Zn", "3a", 0, 0, 0], ["Ga", "18f", 0.0609, 0.8199, 0.3939]], "relaxed_in": "r²SCAN", "starting_structure": "a calculated one from the Alexandria database"}, "values": {"filled_shells": {"Ag 4d": {"electrons_per_atom": 9.8, "centre_eV": -5.18, "lower_mark_eV": -6.4, "upper_mark_eV": -3.9}, "Zn 3d": {"electrons_per_atom": 10.0, "centre_eV": -7.54, "lower_mark_eV": -7.7, "upper_mark_eV": -7.0}, "Ga 4s": {"electrons_per_atom": 1.3, "centre_eV": -6.33, "lower_mark_eV": -9.7, "upper_mark_eV": -1.5}, "Ga 4p": {"electrons_per_atom": 2.3, "centre_eV": -3.52, "lower_mark_eV": -7.8, "upper_mark_eV": -0.5}}, "states_at_the_fermi_level_per_eV_per_atom": 0.26, "mean_states_per_eV_per_atom_in_ranges_from_the_fermi_level": {"−1.5 to 0 eV": 0.32, "−0.3 to 0 eV": 0.28, "0 to 0.3 eV": 0.3, "0 to 1.5 eV": 0.26}, "shares_at_the_fermi_level_percent": {"Ga 4p": 55, "Ga 4s": 11, "Ag 4d": 10, "the rest": 24}, "states_at_the_fermi_level_per_eV_per_atom_of_its_element": {"Ag 4d": 0.048, "Zn 3d": 0.003, "Ga 4s": 0.07, "Ga 4p": 0.37}}, "ground_state": {"method": "r²SCAN", "program": "our DFT code", "energy_above_hull_meV_per_atom": 70, "magnetic_order": "none"}, "notes_on_the_results": {"notes": ["Within 1.5 eV of the Fermi level the density of states, per eV and atom and averaged over about 0.1 eV, is highest (0.40) at −1.05 eV. Within 1.5 eV of the Fermi level it is lowest (0.21) at +0.55 eV."]}, "run_times": {"this_property": ["Our DFT code, r²SCAN single point with density of states (15 atoms, 6×6×6 k-mesh, 11×11×11 k-mesh for the density of states): 65 s on 16 vCPUs (Intel Xeon)."]}}